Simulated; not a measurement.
{"formula": "Pd12GaSb3", "space_group": "P4/mmm", "property": "relaxed structure and formation energy", "method": {"name": "r²SCAN", "program": "dft", "known_error": "On alloys and other crystals with few anions or none in our tests, it missed measured formation enthalpies by 0.05 eV per atom and volumes by 1.5% on average. Its competing phases and elements may have used any of our builds. Put on one zero, their energies agreed within 0.13 meV per atom in nine of ten, but about one magnetic run in fifty ended in another state."}, "notes": ["A learned potential took the relaxation's first steps, and DFT finished it. No distortion of lower symmetry was looked for, except any that an order of spins or orbitals brings, so the crystal may be unstable against one.", "The values with spin–orbit coupling rest on a further run, with no atom moved. All the others leave it out.", "The hull is built from a list of measured and predicted phases of these elements, in the same method. Most of those were relaxed by a learned potential and then loosely by DFT, which in a few left the potential's cell as it was.", "In our tests the cohesive energies of 22 transition metals missed by 0.4 eV per atom on average, and a compound carries its elements' errors in proportion.", "The states at the Fermi level are averaged over about 0.1 eV.", "A label such as Pd1 counts that element's sites, in the structure's order.", "The formation energy is relative to fcc Pd (ferromagnetic in r²SCAN, unlike the real metal; the moments lower that metal by about 10 meV per Pd atom), α-Ga and rhombohedral Sb.", "Our list of phases has no other structure of this formula, so none was compared."], "structure": {"cell": {"a": 4, "c": 15.848}, "sites": [["Pd", "1a", 0, 0, 0], ["Pd", "1b", 0, 0, 0.5], ["Pd", "2g", 0, 0, 0.2481], ["Pd", "4i", 0, 0.5, 0.119], ["Pd", "4i", 0, 0.5, 0.3733], ["Ga", "1c", 0.5, 0.5, 0], ["Sb", "1d", 0.5, 0.5, 0.5], ["Sb", "2h", 0.5, 0.5, 0.2414]], "relaxed_in": "r²SCAN", "before_relaxation": {"source": "a calculated one from the Alexandria database", "space_group": "P4/mmm", "cell": {"a": 4.036, "c": 15.961}, "sites": [["Pd", "1a", 0, 0, 0], ["Pd", "1b", 0, 0, 0.5], ["Pd", "2g", 0, 0, 0.2484], ["Pd", "4i", 0, 0.5, 0.1194], ["Pd", "4i", 0, 0.5, 0.3735], ["Ga", "1c", 0.5, 0.5, 0], ["Sb", "1d", 0.5, 0.5, 0.5], ["Sb", "2h", 0.5, 0.5, 0.2415]]}}, "values": {"formation_energy_eV_per_atom": -0.4, "energy_above_hull_meV_per_atom": 48, "cohesive_energy_eV_per_atom": 4.13, "band_gap_eV": 0.0, "states_at_fermi_level_per_eV_per_atom": 0.46, "unenhanced_sommerfeld_coefficient_mJ_per_K2_per_mol_of_atoms": 1.09, "density_g_per_cm3": 11.21, "volume_Å3_per_atom": 15.85, "magnetic_order": "none", "formation_energy_with_spin_orbit_eV_per_atom": -0.394, "band_gap_with_spin_orbit_eV": 0.0, "states_at_fermi_level_with_spin_orbit_per_eV_per_atom": 0.47, "dimensions_of_bonding": 3, "is_polar": false, "nearest_neighbours_Å": {"Pd–Ga": 2.75, "Pd–Pd": 2.75, "Pd–Sb": 2.79}, "neighbours": {"Pd1": "8 Pd at 2.75 Å and 4 Ga at 2.83 Å [cuboctahedron]", "Pd2 and Pd3": "4 Sb at 2.83 Å and 8 Pd at 2.82 to 2.86 Å [cuboctahedron]", "Pd4": "8 Pd (2 at 2.75, 4 at 2.83 and 2 at 2.86 Å), 2 Ga at 2.75 Å and 2 Sb at 2.79 Å [cuboctahedron]", "Pd5": "8 Pd (2 at 2.82 and 6 at 2.83 Å) and 4 Sb (2 at 2.83 and 2 at 2.89 Å) [cuboctahedron]", "Ga": "12 Pd (8 at 2.75 and 4 at 2.83 Å) [cuboctahedron]", "Sb1 and Sb2": "12 Pd at 2.79 to 2.89 Å [cuboctahedron]"}, "shortest_distances_of_other_pairs_Å": {"Ga–Sb": 3.83, "Ga–Ga": 4.0, "Sb–Sb": 4.0}, "lowest_mixture_of_other_formulas": [{"formula": "Pd20Sb7", "space_group": "R-3", "share_of_atoms": 0.63, "formation_energy_eV_per_atom": -0.439, "structure_is_from": "the Materials Project"}, {"formula": "Pd13Ga5", "space_group": "C2/m", "share_of_atoms": 0.225, "formation_energy_eV_per_atom": -0.558, "structure_is_from": "the Materials Project"}, {"formula": "Pd5Sb", "space_group": "C2/m", "share_of_atoms": 0.145, "formation_energy_eV_per_atom": -0.315, "structure_is_by_analogy": true}], "energy_above_that_mixture_meV_per_atom": 48}, "notes_on_the_results": {"notes": ["No lower state came from starting with parallel spins."]}, "run_times": {"relaxation_and_ground_state": ["The learned potential PET-MAD, first guess at the structure, which DFT may not use (16 atoms): 13 s on 4 vCPUs (AMD EPYC).", "r²SCAN single point, 2 runs (16 atoms): 25 s (32 k-points, spin-polarised) and 32 s (243 k-points, light settings) on 4 vCPUs (Intel Xeon).", "r²SCAN single point, 3 runs (16 atoms): from 6 s (243 k-points, spin-polarised, light settings) to 27 s (864 k-points) on 16 vCPUs, summing to 39 s.", "r²SCAN relaxation (16 atoms, 243 k-points, 5 steps): 20 s on 16 vCPUs (Intel Xeon).", "r²SCAN single point with band energies (16 atoms, 196 k-points, bands at 111 k-points): 37 s on 16 vCPUs (Intel Xeon).", "r²SCAN single point with density of states (16 atoms, 98 k-points, 784-point k-mesh for the density of states): 17 s on 16 vCPUs (Intel Xeon).", "r²SCAN+SOC single point with density of states (16 atoms, 98 k-points, 784-point k-mesh for the density of states): 49 s on 16 vCPUs (Intel Xeon).", "Together these used 48 vCPU-minutes."]}}